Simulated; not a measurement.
{"formula": "HfCrFeAl", "space_group": "F-43m", "property": "effective masses", "method": {"name": "r²SCAN without spin–orbit coupling or phonons, as the bare bands' conductivity masses, averaged over each edge's carriers at 300 K", "program": "The DFT code and BoltzTraP2 26.3.1", "known_error": "We have no test on magnets, whose masses depend strongly on the functional."}, "notes": ["The distance to the next band is the least at one k-point, among the states within 0.1 eV of the edge.", "A density-of-states mass is that of one band with both spins which would hold as many carriers.", "Spin–orbit coupling splits a degenerate valence top, and in our tests on nine cubic crystals made the holes' density-of-states mass 1.8 times lighter.", "The moments are held in their order, which a real crystal may have lost at 300 K. Another order, even of nearly the same energy, can halve or double a heavy mass.", "Coordinates of k are in the reciprocal axes of the conventional cell.", "The remaining notes are on the crystal's structure and ground state.", "r²SCAN puts the magnetic metals Cr, Fe and Co too low in energy beside many of their compounds, so one that has been made can seem unstable, most of all where that element is among its competing phases.", "In an intermetallic compound, boride, carbide or silicide of a transition metal, the gap in r²SCAN can be too wide as well as too narrow.", "r²SCAN can choose the wrong magnetic order, or give one to a crystal that really has none."], "caution": "Some of these results are doubtful; see the notes after them.", "values": {"electron_mass_mₑ": 1.6, "electron_density_of_states_mass_mₑ": 5.5, "effective_density_of_conduction_states_at_300_K_per_cm3": 3.2e+20, "conduction_bottom_at": "near k = (0.51, 0.51, 0)", "distance_to_the_next_conduction_band_of_its_spin_eV": 0.17, "distance_to_the_conduction_bottom_of_the_other_spin_eV": 0.06, "hole_mass_mₑ": 0.8, "hole_density_of_states_mass_mₑ": 0.95, "effective_density_of_valence_states_at_300_K_per_cm3": 2.3e+19, "valence_top_at": "Γ", "distance_to_the_next_valence_band_of_its_spin_eV": 0.0, "distance_to_the_valence_top_of_the_other_spin_eV": 0.51}, "structure": {"cell": {"a": 6.174}, "sites": [["Hf", "4a", 0, 0, 0], ["Cr", "4c", 0.25, 0.25, 0.25], ["Fe", "4d", 0.75, 0.75, 0.75], ["Al", "4b", 0.5, 0.5, 0.5]], "relaxed_in": "r²SCAN", "starting_structure": "a calculated one from the Open Quantum Materials Database"}, "ground_state": {"method": "r²SCAN", "program": "dft", "energy_above_hull_meV_per_atom": 84, "magnetic_order": "ferrimagnetic"}, "notes_on_the_results": {"notes": ["Three bands of one spin meet at the valence top.", "HSE06 puts the conduction bottom at X, so the electrons' masses may differ from these."]}, "run_times": {"this_property": ["r²SCAN single point with band energies, 6 runs (4 atoms, 9×9×9 k-mesh, spin-polarised): from 17 s (bands at 45 k-points) to 54 s (bands at 320 k-points) on 4 vCPUs (Intel Xeon), summing to 3.9 min.", "BoltzTraP2, band interpolation and Boltzmann transport (4 atoms, 8 bands, 518 irreducible k-points): 45 s on 4 vCPUs (Intel Xeon).", "Together these used 18 vCPU-minutes."]}}